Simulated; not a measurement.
{"formula": "W2O3(PO4)2", "space_group": "Pnnm", "property": "Bader charges", "method": {"name": "r²SCAN, with Bader's analysis of the density", "program": "our DFT code", "known_error": "In our tests on over 100 crystals, our DFT code's and VASP's mean charges of an element differed by 0.01 e in the median, and by about 0.3 e at most, in perchlorates, where our DFT code's match a calculation with all the electrons."}, "notes": ["Sites are numbered by element in the order of the structure's list, and are given only where an element's atoms differ by 0.05 e or more.", "A Bader charge is not an oxidation state: in a salt it's usually smaller, and in an alloy it also counts how the atoms share the space.", "Our own script averages the atoms' charges, and gives any maximum of the density on a bond between two like atoms of a non-metal or metalloid to those atoms.", "The values leave out spin–orbit coupling.", "The remaining notes are on the crystal's structure and ground state.", "The gap in r²SCAN is typically 20 to 30% too narrow, by our tests."], "caution": "The crystal's structure or ground state is in some doubt; see the notes after the results.", "structure": {"cell": {"a": 7.652, "b": 7.824, "c": 6.345}, "sites": [["W", "4g", 0.1821, 0.1598, 0], ["P", "4g", 0.3846, 0.7459, 0], ["O", "2a", 0, 0, 0], ["O", "4g", 0.061, 0.3398, 0], ["O", "4g", 0.3314, 0.9299, 0], ["O", "4g", 0.4136, 0.2708, 0], ["O", "8h", 0.1877, 0.1468, 0.3079]], "relaxed_in": "r²SCAN", "starting_structure": "a calculated one from the Materials Project"}, "values": {"mean_charges_e": {"W": 3.18, "P": 3.91, "O": -1.29}, "charges_of_unlike_sites_e": {"O1": -1.09, "O2": -0.79, "O3": -1.5, "O4": -1.43, "O5": -1.41}, "mean_basin_volumes_Å3": {"W": 8.9, "P": 2.7, "O": 15.1}}, "ground_state": {"method": "r²SCAN", "program": "our DFT code", "energy_above_hull_meV_per_atom": 14, "magnetic_order": "none"}, "notes_on_the_results": {"notes": ["The remaining notes are on the crystal's structure and ground state.", "The crystal lies 14 meV per atom above another structure of this formula, one from the Materials Project in space group Pnma."]}, "run_times": {"this_property": ["Our DFT code, r²SCAN single point with Bader charges (30 atoms, 96 k-points): 17 s on 16 vCPUs (AMD EPYC)."]}}